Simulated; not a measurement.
{"formula": "Ag8SeF6", "space_group": "R-3", "property": "effective masses", "method": {"name": "r²SCAN without spin–orbit coupling or phonons, as the bare bands' conductivity masses, averaged over each edge's carriers at 300 K", "program": "The DFT code and BoltzTraP2 26.3.1", "known_error": "Our tests don't cover masses that fail their checks, or that are from a gap under 0.1 eV."}, "notes": ["Carrier masses, by BoltzTraP2 on the DFT code's bands in r²SCAN without spin–orbit coupling, whose gap is 0.09 eV. They are averaged over the carriers in all of a band edge's valleys at 300 K, with one relaxation time. Below, k is in the reciprocal axes of the conventional cell. The figures in these notes are only a guide, and aren't given as values.", "The remaining notes are on the crystal's structure and ground state.", "r²SCAN puts Cu's and Ag's filled d levels too high, so such a compound's gap is typically 1 to 2 eV too narrow, and can close."], "caution": "Some of these results are doubtful; see the notes after them.", "structure": {"cell": {"a": 9.432, "c": 9.549}, "sites": [["Ag", "6c", 0, 0, 0.3421], ["Ag", "18f", 0.0204, 0.2363, 0.1466], ["Se", "3a", 0, 0, 0], ["F", "18f", 0.0307, 0.2533, 0.6189]], "relaxed_in": "r²SCAN", "starting_structure": "a calculated one from the Alexandria database"}, "values": {"electron_mass_mₑ": null, "hole_mass_mₑ": null}, "ground_state": {"method": "r²SCAN", "program": "dft", "energy_above_hull_meV_per_atom": 20, "magnetic_order": "none"}, "notes_on_the_results": {"notes": ["Electrons, whose edge lies at Γ: 0.24 mₑ in the ab plane and 0.37 along c, with a harmonic mean of 0.27. Their density-of-states mass, with all bands and valleys, is 0.26 mₑ. At the edge's own wavevector, the next band lies 2.82 eV higher. Among the states within 0.1 eV of the edge, that vertical distance falls to about 2.72 eV.", "Holes, whose edge lies at the zone-boundary point k = (0.5, 0, 0.5): 1.20 mₑ in the ab plane and 1.40 along c, with a harmonic mean of 1.26. Their density-of-states mass, with all bands and valleys, is 2.60 mₑ. At the edge's own wavevector, the next band lies 0.54 eV lower. Among the states within 0.1 eV of the edge, that vertical distance falls to about 0.37 eV.", "With a gap under 0.1 eV the masses are unsure, since a slight error in the levels could close it, or change a light mass greatly."]}, "run_times": {"this_property": ["r²SCAN single point with band energies, 6 runs (15 atoms, 196 k-points): from 10 s (bands at 46 k-points) to 24 s (bands at 320 k-points) on 16 vCPUs, summing to 1.9 min.", "BoltzTraP2, band interpolation and Boltzmann transport (15 atoms, 3 bands, 609 irreducible k-points): 23 s on 4 vCPUs (AMD EPYC).", "Together these used 32 vCPU-minutes."]}}